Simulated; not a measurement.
{"formula": "TaRuGe", "space_group": "Ima2", "property": "Mössbauer parameters", "of": {"nucleus": "99Ru"}, "method": {"name": "r²SCAN", "program": "dft", "known_error": "In our tests its isomer shifts missed 11 measured ones by 0.06 mm/s on average, of a range of 1.9."}, "notes": ["The parameters are for atoms at rest. Velocities are for the γ ray of 89.4 keV. The coupling is eQVzz, for the excited level's tabulated quadrupole moment Q of +231 mb (Stone, IAEA, INDC(NDS)-0833, 2021). A site's number counts its element's sites in the structure's order.", "The isomer shift is against Ru metal, from the density at the nucleus by a straight line that is fitted to the measured shifts of 11 sites. Four of those are complex ions, which we calculated in salts of our own choice. We haven't compared this nucleus's calculated couplings with measured ones.", "Spin–orbit coupling is left out, which can move the gradients at and beside Ta. In our tests it moved some heavy elements' by next to nothing, and Bi's in Bi₂Se₃ by over half."], "structure": {"cell": {"a": 7.471, "b": 11.181, "c": 6.567}, "sites": [["Ta", "4b", 0.25, 0.0023, 0], ["Ta", "4b", 0.25, 0.2365, 0.3401], ["Ta", "4b", 0.25, 0.6909, 0.8858], ["Ru", "4a", 0, 0, 0.3384], ["Ru", "8c", 0.0467, 0.6223, 0.2117], ["Ge", "4b", 0.25, 0.0453, 0.5852], ["Ge", "8c", 0.0069, 0.6669, 0.584]], "relaxed_in": "r²SCAN", "starting_structure": "a calculated one from the Alexandria database"}, "values": {"sites": {"Ru1": {"isomer_shift_mm_per_s": -0.39, "quadrupole_coupling_mm_per_s": -0.25, "Vzz_1e21_V_per_m2": -3.2, "asymmetry": 0.77, "Vzz_axis": "at 61° to its shortest bond (to Ge)"}, "Ru2": {"isomer_shift_mm_per_s": -0.32, "quadrupole_coupling_mm_per_s": 0.18, "Vzz_1e21_V_per_m2": 2.31, "asymmetry": 0.12, "Vzz_axis": "at 42° to its shortest bond (to Ge)"}}, "mean_isomer_shift_mm_per_s": -0.34}, "ground_state": {"method": "r²SCAN", "program": "dft", "energy_above_hull_meV_per_atom": 37, "magnetic_order": "none"}, "notes_on_the_results": {"notes": ["By Löwdin's projections, Ru1's d orbitals hold 7.44 electrons, and dxy + dx²−y² − (dxz + dyz)/2 − dz² is −0.07, with z along the axis of Vzz; Ru2's d orbitals hold 7.38 electrons, and dxy + dx²−y² − (dxz + dyz)/2 − dz² is +0.01, with z along the axis of Vzz. These counts move charge from anions to cations, so they compare only between sites with like neighbours, and to about 0.03 electron. A positive imbalance makes Vzz more positive, but uneven p orbitals, which aren't counted, often outweigh it."]}, "run_times": {"this_property": ["r²SCAN single point with electric field gradients, 2 runs (18 atoms): 40 s (384 k-points) and 67 s (720 k-points) on 16 vCPUs (Intel Xeon).", "r²SCAN single point (18 atoms, 384 k-points): 31 s on 16 vCPUs (AMD EPYC).", "Together these used 37 vCPU-minutes."]}}